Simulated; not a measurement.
{"formula": "Tl3Tm3US8", "space_group": "R-3m", "property": "magnetic ground state among collinear orders", "method": {"name": "r²SCAN+rVV10", "program": "our DFT code", "known_error": "On compounds of Ce, Yb and the actinides in our tests, it told rightly whether a magnet has a net moment or is an antiferromagnet in 29 of 41, and gave moments to 30 of 43 that have no magnetic order. Its competing phases and elements may have used any of our builds. Put on one zero, their energies agreed within 0.13 meV per atom in nine of ten, but about one magnetic run in fifty ended in another state."}, "notes": ["The moments are spins alone, and a site's is that within a sphere whose radius is about 0.4 of its atom's shortest bond.", "Tm is calculated as trivalent, with its 4f electrons held in the core, so their moment and levels are left out. Its PAW file is pslibrary's, regenerated with an added f projector that was set by agreement with VASP.", "Tm's empty 4f level may really lie below the conduction band, and narrow the gap.", "A partly filled 5f shell has several states in r²SCAN, and a calculation can end in one that is up to 0.1 eV per atom above the lowest, with another gap and another ranking of the magnetic orders.", "The moments on uranium are the spins alone, without the orbital moment, which opposes the spin and is usually as large or larger. The real moments on uranium, and their order, may be quite different, or they may vanish.", "The fillings of the 5f orbitals in these states weren't compared, so some of the difference between them may not be a coupling of the spins.", "r²SCAN puts the filled 5f levels of uranium too high and the empty ones too low, so the real gap may be much wider than r²SCAN's. The ground state leaves out spin–orbit coupling, which may narrow or close its gap."], "caution": "Some of these results are doubtful; see the notes after them.", "values": {"magnetic_order_without_4f_moments": "antiferromagnetic", "kind_of_order_is_decided_in_this_method": false, "net_moment_without_4f_moments_μB_per_formula_unit": 0.0, "site_moments_without_4f_moments_μB": {"U": [1.89, -1.89]}, "list_of_orders_from_another_structure_or_filling": [{"order": "the ground state's order (spins opposed in none of the U–U pairs at 7.87 Å and all at 8.74 Å)", "energy_meV_per_magnetic_atom": -79}, {"order": "parallel spins", "energy_meV_per_magnetic_atom": 0}, {"order": "spins opposed in 2/3 of the U–U pairs at 7.87 Å and all at 8.74 Å", "energy_meV_per_magnetic_atom": 0.6}, {"order": "spins opposed in 2/3 of the U–U pairs at 7.87 Å and none at 8.74 Å", "energy_meV_per_magnetic_atom": 0.7}]}, "structure": {"cell": {"a": 7.876, "c": 22.412}, "sites": [["Tl", "9d", 0.5, 0, 0.5], ["Tm", "9e", 0.5, 0, 0], ["U", "3a", 0, 0, 0], ["S", "6c", 0, 0, 0.2683], ["S", "18h", 0.1674, 0.8326, 0.0653]], "relaxed_in": "r²SCAN+rVV10", "starting_structure": "a calculated one from the Alexandria database"}, "ground_state": {"method": "r²SCAN+rVV10", "program": "our DFT code", "energy_above_hull_meV_per_atom": 25}, "notes_on_the_results": {"notes": ["Its opposed spins lie so far apart that its lead over parallel ones probably comes from another filling of the orbitals, and not from their coupling, so the kind of order isn't decided.", "By their coarse meshes of k-points, the list's energies can be several meV off.", "The runs in the list of orders had another structure, spin state or filling of the orbitals than the ground state, so their energies don't measure the coupling of its spins.", "Spins are parallel out to 7.88 Å, and opposed in all of the U–U pairs at 8.75 Å and in all at 11.77 Å. The spins form alternating (001) layers, 7.5 Å apart. With its spins parallel, the net moment is 2.00 μB per formula unit, which counts the spin outside the spheres too.", "This is the lowest state found from 12 collinear starts. The list's distances and energies, per U, are from rougher runs with fewer k-points, on one structure close to the final one. With the two compared states relaxed and with the full k-points, this state lies 32 meV per U below parallel spins.", "Parallel spins gain 34 meV per U on leaving the crystal's symmetry, under which the electrons share a degenerate level's orbitals equally. That comes from filling some of those orbitals rather than others, together with the distortion, and mostly from the filling if the atoms hardly move. The comparison of the orders allows for it.", "Spin–orbit coupling, which the search of orders leaves out, splits an f shell's levels by itself, so the real crystal may gain nothing by distorting.", "A distortion to a lower symmetry strains the crystal by up to 0.3%, which is averaged out in the structure that is given.", "Its bands and formation energy have no values with spin–orbit coupling, since VASP, which has to add it for this crystal, doesn't find our DFT code's gap, or its lack of one."]}}